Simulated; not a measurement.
{"conductor": "W (bcc)", "grain_boundary": "asymmetric 21.8° boundary (1 -5 3)/(1 -17 5) (Σ21)", "series": ["Asymmetric high-angle grain boundaries in W (bcc)", "The asymmetric 21.8° boundary (1 -5 3)/(1 -17 5) (Σ21) in cubic conductors"], "method_of_the_energies": "Plane-wave PAW DFT in our DFT code, at 0 K, without vibrations or spin–orbit coupling. The periodic cell has 333 atoms, and two boundaries about 15 Å apart, which an inversion makes alike. r²SCAN relaxed its atoms (to 0.015 eV/Å, on a coarser mesh, and without the program's test for saddles) and its third vector. The energies are single points on a mesh of 12 k-points in the whole zone, in a single layer along the normal, with a Gaussian smearing of 0.15 eV extrapolated to none, and with the search for lower electronic states on. Those in PBEsol and RPBE are on r²SCAN's structures, scaled evenly to each method's own bulk volume. The plane waves fade out smoothly around 450 eV in r²SCAN, 450 eV in PBEsol and 450 eV in RPBE. The boundary's energy is the excess over the perfect crystal, on the same k-points in the plane, so that much of their error cancels.", "method_of_the_resistance": "Landauer transmission at zero bias between two semi-infinite perfect crystals, from plane-wave PAW DFT in our DFT code, in r²SCAN, PBEsol, LAK (the meta-GGA of Lebeda, Aschebrock and Kümmel) and PBEsol+SOC (with spin–orbit coupling), all on one structure. The junction's potential comes from a slab of 414 atoms, with about 11 Å or more of each crystal, k-points that span 38 Å or more, a Gaussian smearing of 0.1 eV and no search for lower electronic states. Each crystal's potential comes from a bulk run of its own. The plane waves fade out smoothly around 330 eV in r²SCAN, 330 eV in PBEsol, 570 eV in LAK and 330 eV in PBEsol+SOC. The conductance per area, G, is averaged over the electrons' energies at 300 K, with the atoms at rest, and is summed over 32 inequivalent k-points in r²SCAN, on a fixed mesh of 10×6. With G₁ and G₂ the perfect crystals' ballistic conductances, the specific resistance is 1/G − (1/G₁ + 1/G₂)/2, a formula that takes the arriving electrons' directions to be randomised. 1 fΩ m² is 10⁻¹⁵ Ω m². The junction is one boundary of the periodic cell, cut midway to the next on each side, and not relaxed again. The program's second, refined self-consistent run was left out. With 15 Å of each crystal a method lacked memory, so all were run again in this shorter slab, and the table of runs has both sets.", "structure_found_by": "Learned potentials only proposed the structures. 2 independent searches, and one more from their best, made 1,280 trials on the learned NEP89 and PET-MAD-XS, many with annealing, that varied the grains' slide and the boundary's number of atoms. The learned PET-MAD ranked the best. r²SCAN relaxed 5 candidates, and this is the lowest that ended soundly, as the relaxation's mesh ranked them. No larger repeat was tried, and the search kept the boundary to a layer about 10 Å thick.", "tests": "These tests began from our usual meshes, which have a single layer of k-points along the normal. We tested one randomly drawn high-angle boundary in each of nine conductors, in r²SCAN. Grains about 1.7 times as thick changed the energy by at most 3%. Outside MoSi2, they changed the resistance by 4% in Cu and by under 2% in the rest. In six, 18 Å of each crystal in place of 11, and a finer sum over k-points, each changed the resistance by under 1%. MoSi2's changed by 7% with a longer slab and by 2% with a finer sum. Searches twice as long, from other seeds, changed the energy by at most 1.9% for eight boundaries in elemental metals and eight in compounds, but two of their resistances by 5 and 9%. For one boundary each in CoAl, RhAl, IrAl, NiSi and NiSi2, 22 Å of each crystal in place of 15 changed the resistance by at most 0.4%, though a crystal's potential had strayed by up to 0.5 eV. On 15 ordered grain boundaries in 11 conductors, 25 Å of each crystal in the slab changed the resistance by at most 0.5%. As a second code, SIESTA with TBtrans repeated 21 of our smaller general boundaries and faults in PBEsol, on the same structures and by the same formula. Of those, 9 had guests, and all were drawn at random. Our DFT code's whole resistance differed from SIESTA's by a median 0.9%, and by at most 19%.", "lab_check": "This method missed its lab check. As a share of what measured polycrystals show for each boundary crossed, which is itself uncertain by up to twofold, the median resistance of three to five clean general boundaries was about 110% in Al, 30% in Cu and 30% in Ni. Against less certain measurements it was about 110% in Ag, 50% in Au and 90% in Mo. In Zn the search gave too few boundaries to compare. Earlier studies by this method missed too, as real boundaries in bulk metals resisted more than the calculated ones. These energies haven't been compared with measurements.", "geometry": {"chosen": "At random, from the boundaries with unlike planes on the two sides that fit a small periodic cell, are turned by over 15° and lie over 10° from a symmetric one, leaving out those near Σ3 to Σ11. It stands for a general boundary, but isn't a draw from a real film's.", "lower grain": {"plane": "(1 -5 3)", "along_x": "[-1 -2 -3]"}, "upper grain": {"plane": "(1 -17 5)", "along_x": "[-2 -1 -3]"}, "disorientation_deg": 21.8, "that_smallest_equivalent_rotation's_axis_from_the_boundary's_normal_deg": 47, "sigma": 21, "largest_strain_of_either_grain_in_the_plane_percent": 0.0, "r²SCAN_lattice_constants_A": [3.169, 3.169, 3.169]}, "doubts": ["Some of these results are doubtful; see the notes after them."], "energy_J_m2": {"r²SCAN": 2.79, "PBEsol": 2.65, "RPBE": 2.48}, "resistance": {"r²SCAN": {"specific_resistance_fOhm_m2": 1.35, "conductance_per_fOhm_m2": 0.3963, "perfect_crystal's_ballistic_conductance_per_fOhm_m2": {"lower grain": 0.835, "upper grain": 0.872}, "percent_of_channels_reflected": {"lower grain": 52.5, "upper grain": 54.6}, "percent_that_must_reflect_for_want_of_a_channel_at_the_same_wavevector_of_this_cell": {"lower grain": 2.0, "upper grain": 6.0}, "change_in_the_resistance_on_every_other_k_point_percent": 0.0}, "PBEsol": {"specific_resistance_fOhm_m2": 1.24, "conductance_per_fOhm_m2": 0.4342, "perfect_crystal's_ballistic_conductance_per_fOhm_m2": {"lower grain": 0.921, "upper grain": 0.955}, "percent_of_channels_reflected": {"lower grain": 52.9, "upper grain": 54.5}, "percent_that_must_reflect_for_want_of_a_channel_at_the_same_wavevector_of_this_cell": {"lower grain": 2.0, "upper grain": 5.0}, "change_in_the_resistance_on_every_other_k_point_percent": -0.3}, "LAK": {"specific_resistance_fOhm_m2": 1.57, "conductance_per_fOhm_m2": 0.3437, "perfect_crystal's_ballistic_conductance_per_fOhm_m2": {"lower grain": 0.73, "upper grain": 0.763}, "percent_of_channels_reflected": {"lower grain": 52.9, "upper grain": 55.0}, "percent_that_must_reflect_for_want_of_a_channel_at_the_same_wavevector_of_this_cell": {"lower grain": 2.0, "upper grain": 6.0}, "change_in_the_resistance_on_every_other_k_point_percent": -1.0}, "PBEsol+SOC": {"specific_resistance_fOhm_m2": 1.52, "conductance_per_fOhm_m2": 0.3596, "perfect_crystal's_ballistic_conductance_per_fOhm_m2": {"lower grain": 0.782, "upper grain": 0.808}, "percent_of_channels_reflected": {"lower grain": 54.0, "upper grain": 55.5}, "percent_that_must_reflect_for_want_of_a_channel_at_the_same_wavevector_of_this_cell": {"lower grain": 2.0, "upper grain": 5.0}, "change_in_the_resistance_on_every_other_k_point_percent": 1.2}}, "its_range_across_methods_as_percent_of_their_mean": 23.5, "resistivity_that_one_such_boundary_across_a_line_every_10_nm_would_add_uOhm_cm": {"r²SCAN": 13.5, "PBEsol": 12.4, "LAK": 15.7, "PBEsol+SOC": 15.2}, "resistance_over_that_of_a_wall_that_scatters_every_electron_at_random": {"r²SCAN": 1.2, "PBEsol": 1.2, "LAK": 1.2, "PBEsol+SOC": 1.2}, "copper_by_the_same_methods": {"of": "the same boundary", "specific_resistance_fOhm_m2": {"r²SCAN": 0.137, "PBEsol": 0.137, "LAK": 0.141}, "this_one's_over_that": {"r²SCAN": 9.9, "PBEsol": 9.1, "LAK": 11}}, "another_form_of_this_boundary": {"about": "In r²SCAN, the highest form on which one of the searches ended, as the relaxation's mesh ranked them.", "energy_J_m2": 2.78, "specific_resistance_fOhm_m2": 1.37}, "the_boundary": {"about": "In r²SCAN, against the perfect crystal with as many atoms. An atom is disturbed if its dozen or so nearest neighbours lie, as a root mean square, over 0.27 Å from their places on either side.", "repeat's_area_A2": 178.2, "excess_volume_A3_per_A2": 0.28, "disturbed_atoms_per_nm2": 32.5, "thickness_of_their_layer_A": 6.6, "change_in_pairs_within_3.83_A_per_nm2": {"W–W": -9.0}, "shortest_distances_A": {"W–W": {"here": 2.46, "in_the_bulk": 2.74}}, "roomiest_hole's_distance_to_its_atoms_A": {"here": 2.22, "in_the_bulk": 1.77}}, "structure": {"repeat_in_the_plane_A": [[11.8573, 0.0, 0.0], [5.9286, 15.0318, 0.0]], "lower_crystal": {"fills_the_heights_below_A": -0.134, "vectors_A": [[-5.9286, -5.0106, 0.0], [5.9287, -5.0106, 0.0], [2.5409, -1.0021, 0.2678]], "atoms_A": [["W", 5.929, 5.011, 0.0]]}, "atoms_between_A": [["W", 5.912, 5.001, -0.008], ["W", 0.0, 0.0, 0.0], ["W", 11.874, 10.031, 0.008], ["W", 8.453, 4.005, 0.232], ["W", 8.473, 14.025, 0.272], ["W", 14.416, 9.028, 0.296], ["W", 10.985, 3.007, 0.47], ["W", 11.023, 13.035, 0.551], ["W", 5.096, 8.025, 0.587], ["W", 1.673, 1.995, 0.738], ["W", 7.622, 7.016, 0.819], ["W", 13.577, 12.038, 0.856], ["W", 10.138, 6.013, 1.019], ["W", 4.223, 0.993, 1.043], ["W", 16.12, 11.032, 1.159], ["W", 12.681, 5.003, 1.246], ["W", 6.779, -0.002, 1.358], ["W", 6.794, 10.019, 1.423], ["W", 3.371, 3.998, 1.537], ["W", 9.316, 9.02, 1.63], ["W", 15.254, 14.031, 1.662], ["W", 11.871, 8.028, 1.817], ["W", 5.911, 2.997, 1.843], ["W", 5.935, 13.02, 1.947], ["W", 14.403, 7.029, 2.096], ["W", 8.446, 1.996, 2.138], ["W", 8.467, 12.007, 2.195], ["W", 5.086, 6.008, 2.389], ["W", 11.042, 11.04, 2.398], ["W", 10.982, 0.995, 2.407], ["W", 1.667, -0.012, 2.656], ["W", 7.591, 5.009, 2.661], ["W", 13.608, 10.048, 2.717], ["W", 10.105, 4.008, 2.872], ["W", 10.159, 14.026, 2.942], ["W", 4.275, 9.038, 3.009], ["W", 12.65, 3.009, 3.097], ["W", 12.742, 13.039, 3.268], ["W", 6.787, 8.019, 3.311], ["W", 3.352, 1.992, 3.399], ["W", 9.272, 7.025, 3.47], ["W", 11.832, 6.038, 3.584], ["W", 15.291, 12.05, 3.606], ["W", 5.916, 0.993, 3.75], ["W", 2.511, 5.023, 3.878], ["W", 5.938, 11.009, 3.919], ["W", 8.455, 0.006, 4.096], ["W", 8.452, 9.974, 4.144], ["W", 11.083, 9.054, 4.162], ["W", 5.067, 3.992, 4.219], ["W", 16.915, 14.038, 4.377], ["W", 13.624, 8.062, 4.521], ["W", 7.55, 2.99, 4.544], ["W", 7.609, 12.995, 4.59], ["W", 10.231, 11.975, 4.743], ["W", 4.254, 6.974, 4.747], ["W", 10.087, 2.013, 4.806], ["W", 0.809, 1.038, 5.014], ["W", 12.839, 11.057, 5.143], ["W", 6.742, 5.987, 5.165], ["W", 9.19, 5.028, 5.277], ["W", 3.324, -0.008, 5.302], ["W", 11.788, 4.099, 5.399], ["W", 15.315, 10.042, 5.535], ["W", 11.858, 14.022, 5.638], ["W", 2.428, 3.08, 5.683], ["W", 5.928, 8.895, 5.867], ["W", 11.031, 7.126, 5.873], ["W", 4.954, 1.97, 6.083], ["W", 14.434, 13.147, 6.108], ["W", 8.454, 7.973, 6.171], ["W", 13.437, 6.106, 6.216], ["W", 5.084, 12.041, 6.424], ["W", 10.484, 9.904, 6.527], ["W", 7.466, 1.065, 6.57], ["W", 4.156, 4.789, 6.593], ["W", 7.512, 10.895, 6.678], ["W", 6.821, 14.196, 6.876], ["W", 10.076, 0.154, 6.924], ["W", 9.368, 12.743, 6.977], ["W", 6.632, 3.99, 7.109], ["W", 9.136, 3.052, 7.126], ["W", 13.281, 9.097, 7.155], ["W", 3.636, 7.348, 7.246], ["W", 11.92, 2.268, 7.259], ["W", 11.977, 12.0, 7.547], ["W", 10.772, 5.217, 7.561], ["W", 10.606, 14.848, 7.882], ["W", 6.264, 6.589, 8.01], ["W", 2.859, 2.108, 8.044], ["W", 4.688, 9.443, 8.228], ["W", 13.274, 4.644, 8.249], ["W", 14.65, 11.579, 8.335], ["W", 11.187, 7.822, 8.405], ["W", 13.175, 14.328, 8.59], ["W", 9.464, 10.407, 8.708], ["W", 5.567, 2.082, 8.922], ["W", 7.841, 13.02, 8.963], ["W", 0.323, 0.522, 9.08], ["W", 7.154, 8.804, 9.119], ["W", 8.738, 6.008, 9.12], ["W", 3.892, 4.718, 9.165], ["W", 13.833, 7.353, 9.284], ["W", 10.618, 3.257, 9.285], ["W", 12.129, 10.07, 9.464], ["W", 15.676, 13.946, 9.478], ["W", 5.482, 11.467, 9.547], ["W", 8.11, 1.714, 9.67], ["W", 10.539, 12.763, 9.733], ["W", 2.94, 0.312, 9.956], ["W", 6.349, 4.391, 10.052], ["W", 1.276, 2.924, 10.154], ["W", 4.621, 7.119, 10.165], ["W", 11.411, 5.699, 10.289], ["W", 14.722, 9.718, 10.335], ["W", 9.617, 8.346, 10.423], ["W", 13.083, 12.384, 10.54], ["W", 7.958, 11.043, 10.684], ["W", 5.535, 0.042, 10.803], ["W", 6.266, 13.682, 10.893], ["W", 10.524, 1.291, 11.001], ["W", 3.815, 2.677, 11.019], ["W", 8.841, 4.031, 11.087], ["W", 7.127, 6.735, 11.156], ["W", 13.951, 5.361, 11.176], ["W", 5.438, 9.407, 11.342], ["W", 12.21, 8.039, 11.347], ["W", 15.595, 12.036, 11.539], ["W", 10.537, 10.724, 11.572], ["W", 13.954, 14.717, 11.691], ["W", 8.877, 13.398, 11.816], ["W", 6.351, 2.364, 11.937], ["W", 1.245, 1.004, 12.002], ["W", 4.646, 5.044, 12.123], ["W", 11.409, 3.692, 12.144], ["W", 9.676, 6.358, 12.243], ["W", 14.777, 7.713, 12.274], ["W", 7.973, 9.029, 12.413], ["W", 13.078, 10.381, 12.46], ["W", 6.29, 11.7, 12.649], ["W", 11.421, 13.06, 12.693], ["W", 16.445, 14.365, 12.806], ["W", 3.807, 0.698, 12.908], ["W", 8.844, 2.02, 12.944], ["W", 2.104, 3.368, 13.086], ["W", 7.155, 4.71, 13.102], ["W", 5.451, 7.38, 13.239], ["W", 12.242, 6.039, 13.244], ["W", 10.536, 8.703, 13.409], ["W", 15.609, 10.046, 13.413], ["W", 13.926, 12.717, 13.612], ["W", 8.859, 11.38, 13.629], ["W", 6.331, 0.36, 13.828], ["W", 7.167, 14.052, 13.832], ["W", 11.397, 1.692, 13.99], ["W", 4.634, 3.032, 14.021], ["W", 9.697, 4.364, 14.124], ["W", 2.919, 5.707, 14.18], ["W", 7.992, 7.031, 14.275], ["W", 13.072, 8.375, 14.356], ["W", 6.297, 9.703, 14.45], ["W", 11.387, 11.045, 14.567], ["W", 16.455, 12.378, 14.634], ["W", 9.713, 13.721, 14.785], ["W", 8.845, 0.028, 14.822], ["W", 2.088, 1.359, 14.976], ["W", 7.16, 2.699, 15.003], ["W", 12.24, 4.025, 15.134]], "upper_crystal": {"fills_the_heights_above_A": 15.141, "vectors_A": [[11.8573, 0.0, 0.0], [5.9286, 15.0318, 0.0], [5.0817, 1.3362, 0.0893]], "atoms_A": [["W", 5.46, 5.367, 15.186]]}}, "notes_on_the_results": {"doubts": ["In r²SCAN, PBEsol and PBEsol+SOC: a crystal's potential in the slab strays from its bulk's by over 0.15 eV somewhere, so the slab may be too short."]}, "run_times": ["r²SCAN relaxation of the bulk, in our DFT code (1 atoms): 6 s on 16 vCPUs (AMD EPYC).", "search for the boundary's low forms, on the learned potentials NEP89, PET-MAD-XS and PET-MAD, 3 runs: 2,875 to 3,099 s each on 32 vCPUs (AMD EPYC, Intel Xeon).", "r²SCAN relaxation of a form of the boundary, in our DFT code, 5 runs (333 to 352 atoms): 22 to 26 s each on one H100.", "r²SCAN single points of the grains' perfect crystals, in our DFT code (1 atoms): 9 s on 16 vCPUs (Intel Xeon 6975P-C).", "r²SCAN single point of the bicrystal, in our DFT code, 2 runs (333 to 352 atoms): 86 to 91 s each on one H100.", "r²SCAN single points of the grains' perfect crystals, in our DFT code (1 atoms): 26 s on one H100.", "PBEsol relaxation of the bulk, in our DFT code (1 atoms): 9 s on one H200.", "PBEsol single point of the bicrystal, in our DFT code (333 atoms): 91 s on one H100.", "PBEsol single points of the grains' perfect crystals, in our DFT code (1 atoms): 21 s on one H100.", "RPBE relaxation of the bulk, in our DFT code (1 atoms): 7 s on one H200.", "RPBE single point of the bicrystal, in our DFT code (333 atoms): 49 s on one H100.", "RPBE single points of the grains' perfect crystals, in our DFT code (1 atoms): 10 s on one H100.", "r²SCAN transmission in our DFT code, 3 runs (414 to 514 atoms): 442 to 628 s each on one H100.", "PBEsol transmission in our DFT code, 2 runs (414 to 504 atoms): 441 to 504 s each on one H100.", "LAK transmission in our DFT code, 2 runs (414 to 504 atoms): 1,139 to 2,359 s each on one H100.", "transmission in our DFT code, with no result as it ran out of memory, 4 runs: 35 to 322 s each on one H100.", "PBEsol+SOC transmission in our DFT code, in which at least one calculation stopped for want of memory, 4 runs: 6 to 2,889 s each on 32 vCPUs (AMD EPYC, Intel Xeon).", "PBEsol+SOC transmission in our DFT code (414 atoms): 4,517 s on one H100."]}